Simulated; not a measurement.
{"material": "amorphous Si₈₁Al₁₉ oxynitride with 50% N", "nominal_atomic_percent": {"Al": 7.53, "N": 30.19, "O": 30.19, "Si": 32.09}, "how_its_cells_were_made": "The learned potential PET-MAD-S 1.6 cooled 6 melts of about 99 atoms (starting temperature 4000 to 4400 K) at 87 to 96 K/ps, with its pressure corrected to DFT's, to 45% of their starting temperature, and then to 300 K in a few ps. VASP, in r²SCAN+rVV10 without spin, then relaxed each glass's atoms and volume at 0 K. Springs kept the hot anions from pairing. So fast a quench leaves more disorder than a real glass has, and the composition may really crystallise or unmix.", "cells": 6, "density": {"method": "The volume that VASP's r²SCAN+rVV10 gave after the learned potential's quench.", "known_error": "It was 4% from the measured density (root mean square) in 45 oxide glasses and dense films.", "g_per_cm3": 2.8}, "thermal_conductivity": {"method": "Calculated by the harmonic theory of Allen and Feldman, in r²SCAN+rVV10 without spin, by our plane-wave PAW DFT code. That relaxed each cell's atoms again at its volume, to 0.003 eV/Å, and found its force constants by perturbation theory, at 500 eV and Γ. They were interpolated to 4×4×4 wavevectors, with the long-ranged forces of the Born charges. A mode's diffusivity sums its couplings to the others by the heat flux, and we gave that sum's delta function a Gaussian's standard deviation of 1.7 to 1.8 meV, which is four spacings of the lower half of the modes. The modes have Bose–Einstein statistics, and the structure is frozen at every temperature. Anharmonicity, the long free paths of sound waves, any electrons' heat and a film's interfaces are left out.", "known_error": "It usually reads low, and it failed its check on films. For about 55 bulk oxide glasses at room temperature, it gave a median 0.8 of the measured value, and 0.65 to 1.1 for eight in ten. About a quarter of those were measured as diffusivities, which we multiplied by our own heat capacities. For 19 oxide and nitride films the median was 0.8 too, but that range was 0.5 to 1.6, and it predicted the changes between one laboratory's films no better than assuming none. In–Zn and In–Ga–Zn oxides read 0.45 to 0.75, and no oxide of Hf or Zr could be checked. Other temperatures are nearly unchecked, and the cold values can be much lower still, as Si₃N₄'s was at 100 K.", "numerical_tests": "In tests on three to fourteen oxide cells each, other k-points, a higher cutoff or HSE06 moved the value at 300 K by under 2%. Twice the atoms moved Al₂O₃'s by 2%, and SiO₂'s by −1 ± 8%. VASP's force constants, with our own sum, agreed within 3% in two cells.", "cautions": ["Some of these results are doubtful; see the notes after them."], "at_300_k_w_per_m_k": 1.19, "its_standard_error_over_the_cells": 0.03, "by_cell_at_300_k_w_per_m_k": {"1": 1.16, "2": 1.16, "3": 1.18, "4": 1.13, "5": 1.31, "6": 1.22}, "thermal_diffusivity_at_300_k_mm2_per_s": 0.594, "by_temperature_w_per_m_k": {"100 K": 0.47, "150 K": 0.733, "200 K": 0.932, "250 K": 1.08, "300 K": 1.19, "400 K": 1.35, "500 K": 1.44, "600 K": 1.5}, "notes_on_the_results": {"cautions": ["In cell 5, halving or doubling the Gaussian changes the value at 100 K by 14%."]}}, "minimum_thermal_conductivity": {"method": "Cahill and Pohl's formula, for comparison, with the speeds of sound from Voigt's averages of VASP's r²SCAN+rVV10 elastic constants. For those a learned potential proposed how the ions follow a strain.", "known_error": "For about 75 oxides and nitrides, the value at 300 K was a median 1.0 times the measured one, and 0.7 to 1.6 for eight in ten. Such cells' Young's moduli average about a fifth under the measured ones, so the speeds are probably a tenth low.", "longitudinal_and_transverse_speeds_km_per_s": [8.38, 4.88], "at_300_k_w_per_m_k": 1.4, "at_high_temperature_w_per_m_k": 1.9}, "thermodynamics": {"method": "Our harmonic sums over the same r²SCAN+rVV10 modes of our DFT code, at constant volume.", "known_error": "They weren't checked against measurements. They leave out anharmonicity, expansion, the glass transition and the configurational entropy.", "heat_capacity_j_per_g_k": {"100 K": 0.202, "150 K": 0.357, "200 K": 0.496, "250 K": 0.616, "300 K": 0.717, "400 K": 0.869, "500 K": 0.97, "600 K": 1.04}, "vibrational_entropy_at_300_k_j_per_k_and_mole_of_atoms": 11.7, "zero_point_energy_mev_per_atom": 106.0}, "vibrations": {"method": "Our sums over the same harmonic r²SCAN+rVV10 modes and Allen–Feldman diffusivities of our DFT code, with the cells pooled. A participation ratio is 1 where all atoms share a mode's energy equally.", "known_error": "They weren't checked against measurements. In four cells of various glasses, VASP's wavenumbers agreed within about 5 cm⁻¹ (root mean square). So small a cell describes the lowest band poorly, and overstates a localised mode's participation ratio.", "columns": ["per cent of the modes", "their mean diffusivity in mm²/s", "per cent of the conductivity at 300 K", "their mean participation ratio at Γ", "per cent of the infrared intensity at Γ, by the Born charges of every cell"], "by_wavenumber_per_cm": {"0 to 100": [2.0, 1.509, 8.8, 0.32, 0.1], "100 to 200": [9.5, 0.842, 22.3, 0.45, 0.6], "200 to 300": [12.5, 0.711, 23.0, 0.47, 1.8], "300 to 400": [13.3, 0.612, 18.9, 0.49, 3.9], "400 to 500": [11.7, 0.48, 11.3, 0.47, 7.5], "500 to 600": [7.9, 0.437, 5.9, 0.4, 5.7], "600 to 700": [8.0, 0.377, 4.2, 0.35, 7.4], "700 to 800": [8.6, 0.243, 2.3, 0.3, 12.4], "800 to 900": [7.2, 0.21, 1.3, 0.22, 17.5], "900 to 1000": [6.7, 0.213, 0.9, 0.17, 19.4], "1000 to 1100": [6.9, 0.237, 0.8, 0.17, 15.2], "1100 to 1200": [4.3, 0.229, 0.4, 0.12, 6.7], "1200 to 1300": [1.3, 0.158, 0.1, 0.05, 1.6], "1300 to 1400": [0.1, 0.072, 0.0, 0.02, 0.2]}}, "dielectric_response": {"method": "Perturbation theory in r²SCAN+rVV10 by our DFT code, on a shifted 2×2×2 mesh, with the ions' part from the harmonic modes at Γ. One soft mode can dominate that part in a cell, so these are medians over every cell.", "known_error": "These weren't themselves checked against measurements. In 356 oxide cells both constants were a median 2% above those of a method in VASP, whose static constant erred by about 25% against measured oxides. That one was 1.6 to 1.8 times too high for five of nine films with much La or Zr, and only 0.4 to 0.6 of the four highest measured constants, those of Nb₂O₅, SrTa₂O₆, LaLuO₃ and a bismuth borate.", "electronic_dielectric_constant": 3.15, "static_dielectric_constant": 6.8, "mean_born_charges_e": {"Al": 2.75, "N": -2.23, "O": -1.88, "Si": 3.23}}, "run_times": ["r²SCAN+rVV10 relaxation, perturbation theory with a field and Allen–Feldman sums in our DFT code, 6 runs (96 to 101 atoms): 314 to 421 s each on 16 vCPUs (AMD EPYC)."]}